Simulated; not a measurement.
{"formula": "V2Mn4Ga3", "space_group": "P-3m1", "property": "orbital make-up of the electronic states", "method": {"name": "r²SCAN, with Löwdin's projections of the states", "program": "our DFT code", "known_error": "In our tests on 61 crystals, our DFT code and VASP agreed within 0.05 eV on a centre and 1 point on a share nine times in ten, but another choice of orbitals often changes a share by 10 to 60% of itself, and typically moves a centre by 0.1 eV, or by 0.3 for an early metal's d and 0.7 for a metal's p."}, "notes": ["Our DFT code projects the states on free atoms' orbitals, made orthogonal by Löwdin's method, and our own script averages over energy, so counts and shares are approximate.", "A shell's centre is the mean energy of the middle 80% of its filled states, over all its element's atoms, and its marks are the means around their 10% and 90% points. Its count includes its share of the bonds, so a formally empty shell has one too.", "Energies are from the Fermi level, and states are counted down to −12 eV, or −17 for V 3d, Ga 4s and Ga 4p. A shell may have gaps between its marks, so its centre is a mean and needn't be a level. Weight in a distant band can pull a mark far out, and the centre too.", "Densities of states are of both spins, and are converged to about 5%, except beside narrow peaks and in dips. Those at the Fermi level are averaged over about 0.1 eV, so beside a steep edge they take in its tail.", "The rest of the states lies in shells that aren't named, such as most elements' outer s, or in no orbital, as between the atoms. Most metals' empty p shells aren't projected on, so their neighbours' counts and shares take in part of that weight.", "The remaining notes are on the crystal's structure and ground state.", "r²SCAN can give a metal moments that are too large, or that the real one lacks, and can choose the wrong order.", "r²SCAN's large moments on Mn made several metals' volumes over 5% too large in our tests."], "values": {"filled_shells": {"V 3d": {"electrons_per_atom": 3.9, "centre_eV": -1.96, "lower_mark_eV": -4.1, "upper_mark_eV": -0.7}, "Mn 3d": {"electrons_per_atom": 5.7, "centre_eV": -2.83, "lower_mark_eV": -4.3, "upper_mark_eV": -1.1}, "Ga 4s": {"electrons_per_atom": 1.2, "centre_eV": -7.5, "lower_mark_eV": -9.8, "upper_mark_eV": -3.1}, "Ga 4p": {"electrons_per_atom": 2.7, "centre_eV": -3.65, "lower_mark_eV": -7.1, "upper_mark_eV": -0.9}}, "states_at_the_fermi_level_per_eV_per_atom": 0.47, "mean_states_per_eV_per_atom_in_ranges_from_the_fermi_level": {"−1.5 to 0 eV": 0.57, "−0.3 to 0 eV": 0.52, "0 to 0.3 eV": 0.34, "0 to 1.5 eV": 0.7}, "shares_at_the_fermi_level_percent": {"Mn 3d": 41, "V 3d": 25, "Ga 4p": 19, "Ga 4s": 4, "the rest": 11}, "states_at_the_fermi_level_per_eV_per_atom_of_its_element": {"V 3d": 0.53, "Mn 3d": 0.43, "Ga 4s": 0.053, "Ga 4p": 0.27}}, "structure": {"cell": {"a": 4.294, "c": 7.932}, "sites": [["V", "2d", "1/3", "2/3", 0.2207], ["Mn", "2c", 0, 0, 0.3292], ["Mn", "2d", "1/3", "2/3", 0.8941], ["Ga", "1a", 0, 0, 0], ["Ga", "2d", "1/3", "2/3", 0.5736]], "relaxed_in": "r²SCAN", "starting_structure": "a calculated one from the Alexandria database"}, "ground_state": {"method": "r²SCAN", "program": "our DFT code", "energy_above_hull_meV_per_atom": 43, "magnetic_order": "antiferromagnetic"}, "notes_on_the_results": {"notes": ["Within 1.5 eV of the Fermi level the density of states, per eV and atom and averaged over about 0.1 eV, is highest (1.25) at the lower end of that range. Within 1.5 eV of the Fermi level it is lowest (0.27) at +0.30 eV."]}, "run_times": {"this_property": ["Our DFT code, r²SCAN single point with density of states (18 atoms, 300 k-points, 1,620-point k-mesh for the density of states, spin-polarised): 59 s on 16 vCPUs (AMD EPYC)."]}}